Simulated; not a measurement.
{"fragment": "O", "formula": "O", "covered_by": "O*, 8 in the cell, or 7.8 a nm²", "face": "Ir(111)", "about": "Part of a network of reactions for the thermal atomic layer deposition of Ir on itself. The slab was cut from the crystal at rev-vdW-DF2's lattice (a = 3.859 Å), and is 11.1 Å thick, with its lowest 67% of atoms held. In rev-vdW-DF2's tests of this slab with Cl, CO and an adatom, a finer k-mesh than the energies' moved an energy of adsorption by up to 0.02 eV (1.0%), a wider cell (where the site was the same) by 0.05 eV (2.3%), and more held layers by 0.06 eV (2.9%), where the percentages are of those energies' mean size.", "method": "Plane-wave PAW DFT in our DFT code. rev-vdW-DF2 made the structures and vibrations, from starts that learned potentials proposed, and r²SCAN+rVV10, optB88-vdW and RPBE are single points on those structures. optB88-vdW is close kin to rev-vdW-DF2, so their agreement shows little. RPBE has no dispersion, so it binds large fragments too weakly, to the slab and to each other. A star marks what is adsorbed. Energies are electronic, with no zero-point energy unless they say so. PET-MAD ran with D3 dispersion. The slab is Ir96, with its lowest 64 atoms held, in a cell of 1.03 nm² by 25 Å, with a dipole correction. Its k-mesh is 2×2 shifted for structures and 3×3 shifted for energies, which are extrapolated from a Gaussian smearing of 0.2 eV. Each energy had a search for lower electronic states. rev-vdW-DF2's also tested for a magnet, and the other methods have spin only where it found one. In a bond or a structure the slab's atoms are marked (s) and the layer's (l), and z is from the slab's highest atom under the layer alone. Atoms count as bonded within 1.22 times the sum of their covalent radii plus 0.1 Å, and hollows of different stacking aren't told apart. Wavenumbers are with the slab held still, so by the reduced mass the stretch of a bond to one of its atoms is too low, by up to about half where that atom is much the lighter. The layer is held still too, so the stretch of a heavy atom's bond to one of its light atoms can be several times too low. The layer's copies are spectators, and whatever the equation names is added to them. Every structure has that same count, which stay whole on the slab but are arranged anew, and its energy is taken against the layer alone, as its own search arranged it, which needn't be the lowest way. What is added can squeeze the spectators into the rest of a small cell, which can cost more than on a wide face at this coverage. Only a metal atom that is added, bare or in a complex, may bond to spectators, and not if one of its ligands is their like. Any other bond to one counts as another species, and so as another step. Whether such a layer would form, or last at a process's temperature, isn't tested here.", "the_layer_alone_in_rev-vdW-DF2": {"copies_by_their_bonds": {"O to 3 Ir": 8}}, "known_errors": ["Against 9 binding energies of H, O and small molecules on Ru, Rh and Ir, derived from measurements, the mean absolute error was 0.33 eV (29% of the mean size) in rev-vdW-DF2, 0.49 (43%) in r²SCAN+rVV10, 0.33 (29%) in optB88-vdW and 0.29 (25%) in RPBE. In rev-vdW-DF2, all of them were too strong. RPBE's error is mostly that of NH₃ and two alkanes, which it binds too weakly or not at all. In rev-vdW-DF2, 7 differences between them of over 0.2 eV (0.61 on average) were 25% off, and 100% had the right sign. So rev-vdW-DF2 missed our pass mark (0.2 eV and 25%, with differences under 50% off and 85% right in sign). Trends between faces are barely tested. No measured case had a halogen, a precursor or a large ligand, or was on Mo or a compound.", "That check is of clean faces. Among spectators only two values were checked, water's binding among O on Ru and CO's barrier to burning among O on Rh (with 0.44 of a layer, against the measured 0.5), and the mean absolute error was 0.18 eV (20% of the mean size) in rev-vdW-DF2, 0.33 (37%) in r²SCAN+rVV10, 0.18 (21%) in optB88-vdW and 0.27 (30%) in RPBE. These are too few for a pass.", "A lower arrangement may exist. A fragment that is no step's reactant has seldom had such a start.", "Of 161 random states and tops on covered faces, a search twice as long from another seed found one lower by over 0.1 eV for 29 (18%), by 1.12 eV at most, and only a higher one for 25. It found one for 1 of the 2 that had none.", "In 14 random cases with no spin in the narrower cells, VASP's r²SCAN+rVV10 gave the saddles' heights over their two ends within 0.008 eV of this program's on average (1.0% of their mean size), and 0.04 eV at worst."], "search": "The learned potential PET-MAD relaxed 56 starts, and then 32 changes to the lowest. Another learned potential relaxed the lowest again. DFT relaxed 4 of the proposed structures.", "reaction": "H2O(g) → O* + H2(g)", "its_energy_eV": {"covered": {"rev-vdW-DF2": 1.44, "r²SCAN+rVV10": 1.38, "optB88-vdW": 1.44, "RPBE": 1.91, "range": "0.53 eV, 34% of their mean size (0.06 eV without RPBE)", "signs": "agree"}, "clean": {"rev-vdW-DF2": 0.44, "r²SCAN+rVV10": 0.42, "optB88-vdW": 0.4, "RPBE": 0.85}}, "rise_from_the_clean_face_eV": {"rev-vdW-DF2": 1.0, "r²SCAN+rVV10": 0.95, "optB88-vdW": 1.04, "RPBE": 1.07, "range": "0.12 eV, 12% of their mean size (0.09 eV without RPBE)", "signs": "agree"}, "in_rev-vdW-DF2": {"bonded": "O to 3 Ir", "bonded_on_the_clean_face": "O to 3 Ir", "bonds_to_the_slab_Å": {"O1–Ir(s)": [2.04, 2.04, 2.05]}, "bader_charge_e": -0.72, "work_function_eV": {"the_layer_alone": 6.22, "with_it": 6.29}, "wavenumbers_cm-1": "366 418 502", "to_the_nearest_spectators_Å": ["O1–O(l) 2.77", "O1–O(l) 2.77", "O1–O(l) 2.84"], "structure_Å": "O1 0.00 0.00 1.28; Ir(s) 0.02 -1.59 0.01; Ir(s) -1.36 0.83 0.00; Ir(s) 1.39 0.81 0.01; O(l) -1.39 -2.40 1.24; O(l) -2.77 0.00 1.23; O(l) 2.84 0.02 1.23"}, "run_times": ["a search for a fragment's layers with the learned potential PET-MAD (114 atoms): 1,346 s on 16 vCPUs (AMD EPYC).", "anneals by molecular dynamics, and relaxations with a learned potential, and not DFT (104 atoms): 141 s on one shared H100.", "relaxations with a learned potential, and not DFT, 2 runs (104 to 105 atoms): 1 s each on one shared H100.", "rev-vdW-DF2 relaxation of a slab in our DFT code, 8 runs (104 to 105 atoms): 69 to 211 s each on 16 vCPUs (AMD EPYC, Intel Xeon).", "rev-vdW-DF2 single point on a slab in our DFT code, with a search for lower electronic states, 4 runs (104 to 105 atoms): 70 to 1,005 s each on 16 vCPUs (AMD EPYC, Intel Xeon).", "a search for a fragment's poses with the learned potential PET-MAD (97 atoms): 48 s on 16 vCPUs (AMD EPYC).", "a search for a fragment's poses among spectators with the learned potential PET-MAD (105 atoms): 288 s on 16 vCPUs (Intel Xeon).", "r²SCAN+rVV10 single point on a slab in our DFT code, with a search for lower electronic states, 2 runs (104 to 105 atoms): 278 to 424 s each on 16 vCPUs (AMD EPYC).", "optB88-vdW single point on a slab in our DFT code, with a search for lower electronic states, 2 runs (104 to 105 atoms): 82 to 86 s each on 16 vCPUs (AMD EPYC, Intel Xeon).", "RPBE single point on a slab in our DFT code, with a search for lower electronic states, 2 runs (104 to 105 atoms): 55 to 139 s each on 16 vCPUs (AMD EPYC, Intel Xeon).", "rev-vdW-DF2 force constants of an adsorbate by finite differences in our DFT code (105 atoms): 168 s on 16 vCPUs (AMD EPYC)."]}